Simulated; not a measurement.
{"formula": "NbOI2Cl", "space_group": "C2", "property": "relaxed structure and formation energy", "method": {"name": "r²SCAN+rVV10", "program": "dft", "known_error": "On crystals of molecules or chains in our tests, it missed measured formation enthalpies by 0.07 eV per atom and volumes by 3% on average. Its competing phases and elements may have used any of our builds. Put on one zero, their energies agreed within 0.13 meV per atom in nine of ten, but about one magnetic run in fifty ended in another state."}, "notes": ["The values with spin–orbit coupling rest on a further run, with no atom moved. All the others leave it out.", "The hull is built from a list of measured and predicted phases of these elements, in the same method. Most of those were relaxed by a learned potential and then loosely by DFT, which in a few left the potential's cell as it was.", "In our tests the cohesive energies of 22 transition metals missed by 0.4 eV per atom on average, and a compound carries its elements' errors in proportion.", "A label such as I1 counts that element's sites, in the structure's order.", "The formation energy is relative to bcc Nb, O₂ molecules, solid I₂ and Cl₂ molecules.", "Our list of phases has no other structure of this formula, so none was compared.", "The gap of a halide in r²SCAN+rVV10 is typically 25 to 35% too narrow, by our tests.", "With spin–orbit coupling a gap in r²SCAN+rVV10 is usually too narrow, so it needn't be nearer the real one than the gap without."], "structure": {"cell": {"a": 14.323, "b": 3.888, "c": 11.782, "beta": 117.94}, "sites": [["Nb", "4c", 0.1125, 0, 0.1791], ["O", "4c", 0.1054, 0.5343, 0.1688], ["I", "4c", 0.1047, 0.0396, 0.4001], ["I", "4c", 0.1802, 0.5404, 0.7372], ["Cl", "4c", 0.0872, 0.0463, 0.9495]], "relaxed_in": "r²SCAN+rVV10", "before_relaxation": {"source": "a calculated one, made by putting other elements into a structure from the Materials Project or the Crystallography Open Database and relaxing it with the learned potential PET-OMat", "space_group": "C2", "cell": {"a": 15.63, "b": 4.007, "c": 12.978, "beta": 121.65}, "sites": [["Nb", "4c", 0.1124, 0, 0.1723], ["O", "4c", 0.1071, 0.5479, 0.1648], ["I", "4c", 0.1041, 0.0533, 0.3728], ["I", "4c", 0.1899, 0.5544, 0.7361], ["Cl", "4c", 0.0799, 0.0623, 0.958]]}}, "values": {"formation_energy_eV_per_atom": -1.464, "energy_above_hull_meV_per_atom": 2, "cohesive_energy_eV_per_atom": 4.23, "band_gap_eV": 1.32, "gap_is_direct": false, "least_direct_gap_eV": 1.36, "density_g_per_cm3": 4.56, "volume_Å3_per_atom": 28.98, "magnetic_order": "none", "formation_energy_with_spin_orbit_eV_per_atom": -1.46, "band_gap_with_spin_orbit_eV": 1.21, "least_direct_gap_with_spin_orbit_eV": 1.23, "dimensions_of_bonding": 1, "is_polar": true, "nearest_neighbours_Å": {"Nb–O": 1.81, "Nb–Cl": 2.54, "Nb–I": 2.66}, "neighbours": {"Nb": "2 O at 1.81 and 2.08 Å (173° apart), 2 Cl at 2.54 and 2.56 Å and 2 I at 2.66 Å [NbO₂Cl₂I₂ octahedron, uneven bonds, angles 79 to 101°]", "O": "2 Nb at 1.81 and 2.08 Å (173° apart)", "I1": "1 Nb at 2.66 Å", "I2": "1 Nb at 2.66 Å", "Cl": "2 Nb at 2.54 and 2.56 Å (101° apart)"}, "shortest_distances_of_other_pairs_Å": {"Nb–Nb": 3.89}, "lowest_mixture_of_other_formulas": [{"formula": "NbI5", "space_group": "P-1", "share_of_atoms": 0.4, "formation_energy_eV_per_atom": -0.526, "structure_is_from": "the Materials Project"}, {"formula": "NbOCl3", "space_group": "P-42_1m", "share_of_atoms": 0.333, "formation_energy_eV_per_atom": -1.979, "structure_is_from": "the Materials Project"}, {"formula": "NbO2I", "space_group": "Pnma", "share_of_atoms": 0.267, "formation_energy_eV_per_atom": -2.233, "structure_is_from": "the Materials Project"}], "energy_above_that_mixture_meV_per_atom": 2}, "notes_on_the_results": {"notes": ["DFT reaches this structure both by itself and after a learned potential has taken the relaxation's first steps. No distortion of lower symmetry was looked for, except any that an order of spins or orbitals brings, so the crystal may be unstable against one.", "Through its 2 O, 2 I and 2 Cl, Nb shares an edge with 1 Nb, and corners with 2 Nb (Nb–O–Nb 173°).", "The strongest bonds, judged by their lengths, form chains, and the shortest contact between those is I–Cl at 3.85 Å.", "No moments survive from a start with parallel spins.", "The band gap is indirect, from Γ to a point near k = (0.87, 0.07, 0.02). The least direct gap lies at a point near k = (0.25, 0, 0.03). Here k is in the reciprocal axes of the conventional cell."]}, "run_times": {"relaxation_and_ground_state": ["r²SCAN+rVV10 single point, 3 runs (10 atoms): from 13 s (20 k-points) to 18 s (36 k-points, spin-polarised) on 4 vCPUs (Intel Xeon 6975P-C), summing to 49 s.", "r²SCAN+rVV10 relaxation, 4 runs (10 atoms): from 13 s (20 k-points, 4 steps) to 55 s (144 k-points, 4 steps) on 4 vCPUs, summing to 1.8 min.", "r²SCAN+rVV10 single point with band energies (10 atoms, 36 k-points, bands at 99 k-points): 49 s on 4 vCPUs (Intel Xeon 6975P-C).", "r²SCAN+rVV10 single point with band energies (10 atoms, 36 k-points, bands at 30 k-points): 3 s on one H100 GPU.", "r²SCAN+rVV10+SOC single point with band energies (10 atoms, 20 k-points, bands at 13 k-points): 18 s on 4 vCPUs (AMD EPYC 9R45).", "r²SCAN+rVV10+SOC single point with band energies (10 atoms, 20 k-points, with a search for the band edges over many further k-points): 3 s on one H100 GPU.", "Together these used 15 vCPU-minutes and 6 s of an H100."]}}